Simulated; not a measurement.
{"formula": "Sc6Sn2As", "space_group": "P-62m", "property": "relaxed structure and formation energy", "method": {"name": "r²SCAN", "program": "dft", "known_error": "On alloys and other crystals with few anions or none in our tests, it missed measured formation enthalpies by 0.05 eV per atom and volumes by 1.5% on average. Its competing phases and elements may have used any of our builds. Put on one zero, their energies agreed within 0.13 meV per atom in nine of ten, but about one magnetic run in fifty ended in another state."}, "notes": ["A learned potential took the relaxation's first steps, and DFT finished it. No distortion of lower symmetry was looked for, except any that an order of spins or orbitals brings, so the crystal may be unstable against one.", "The values with spin–orbit coupling rest on a further run, with no atom moved and the spins started along c. All the others leave it out.", "The hull is built from a list of measured and predicted phases of these elements, in the same method. Most of those were relaxed by a learned potential and then loosely by DFT, which in a few left the potential's cell as it was.", "In our tests the cohesive energies of 22 transition metals missed by 0.4 eV per atom on average, and a compound carries its elements' errors in proportion.", "The states at the Fermi level are averaged over about 0.1 eV.", "A label such as Sc1 counts that element's sites, in the structure's order.", "Our list of phases has no other structure of this formula, so none was compared.", "r²SCAN puts grey tin, the reference for Sn, about 0.1 eV per atom too far below white tin, the metal (against the real difference in Mehl et al., arXiv:2010.07168). So a metal's formation energy can be about 0.1 eV too high for each Sn atom, as our fit to measured intermetallics also finds, with a wide scatter. That changes its energy above the hull only where elemental Sn is a competing phase.", "r²SCAN can give a metal moments that are too large, or that the real one lacks, and can choose the wrong order."], "values": {"formation_energy_eV_per_atom": -0.788, "energy_above_hull_meV_per_atom": 29, "cohesive_energy_eV_per_atom": 4.52, "band_gap_eV": 0.0, "states_at_fermi_level_per_eV_per_atom": 0.87, "unenhanced_sommerfeld_coefficient_mJ_per_K2_per_mol_of_atoms": 2.05, "density_g_per_cm3": 4.8, "volume_Å3_per_atom": 22.39, "magnetic_order": "ferromagnetic", "kind_of_order_is_decided_in_this_method": true, "net_moment_μB_per_formula_unit": 4.44, "formation_energy_with_spin_orbit_eV_per_atom": -0.789, "band_gap_with_spin_orbit_eV": 0.0, "states_at_fermi_level_with_spin_orbit_per_eV_per_atom": 0.86, "dimensions_of_bonding": 3, "is_polar": false, "nearest_neighbours_Å": {"Sc–As": 2.75, "Sc–Sn": 2.94}, "neighbours": {"Sc1": "2 As at 2.75 Å, 2 Sn at 2.94 Å and 8 Sc (4 at 3.33 and 4 at 3.34 Å)", "Sc2": "4 Sn at 3.06 Å, 1 As at 3.07 Å and 6 Sc (4 at 3.33 and 2 at 3.34 Å)", "Sn": "9 Sc (3 at 2.94 and 6 at 3.06 Å)", "As": "9 Sc (6 at 2.75 and 3 at 3.07 Å)"}, "shortest_distances_of_other_pairs_Å": {"Sn–Sn": 3.92}, "lowest_mixture_of_other_formulas": [{"formula": "Sc5Sn3", "space_group": "P6_3/mcm", "share_of_atoms": 0.37, "formation_energy_eV_per_atom": -0.753, "structure_is_from": "the Materials Project"}, {"formula": "Sc3Sn", "space_group": "P6_3/mmc", "share_of_atoms": 0.333, "formation_energy_eV_per_atom": -0.509, "structure_is_from": "the Materials Project"}, {"formula": "Sc5As3", "space_group": "Pnma", "share_of_atoms": 0.296, "formation_energy_eV_per_atom": -1.244, "structure_is_from": "the Materials Project"}], "energy_above_that_mixture_meV_per_atom": 29}, "structure": {"cell": {"a": 7.709, "c": 3.916}, "sites": [["Sc", "3f", 0.2498, 0, 0], ["Sc", "3g", 0.6011, 0, 0.5], ["Sn", "2c", "1/3", "2/3", 0], ["As", "1b", 0, 0, 0.5]], "relaxed_in": "r²SCAN", "before_relaxation": {"source": "a calculated one from the Alexandria database", "space_group": "P-62m", "cell": {"a": 7.778, "c": 3.839}, "sites": [["Sc", "3f", 0.2557, 0, 0], ["Sc", "3g", 0.6099, 0, 0.5], ["Sn", "2c", "1/3", "2/3", 0], ["As", "1b", 0, 0, 0.5]]}}, "notes_on_the_results": {"notes": ["The formation energy is relative to hcp Sc (ferromagnetic in r²SCAN, unlike the real metal; the moments lower that metal by about 40 meV per Sc atom), grey Sn and black As (not its usual form)."]}, "run_times": {"relaxation_and_ground_state": ["The learned potential PET-MAD, first guess at the structure, which DFT may not use (9 atoms): 12 s on 4 vCPUs (AMD EPYC).", "r²SCAN single point, 8 runs (9 atoms): from 13 s (250 k-points, light settings) to 85 s (250 k-points, spin-polarised, light settings) on 4 vCPUs (AMD EPYC), summing to 6.2 min.", "r²SCAN single point, 6 runs (spin-polarised): from 15 s (9 atoms, 637 k-points) to 4.6 min (18 atoms, 180 k-points, light settings) on 16 vCPUs (AMD EPYC), summing to 7.9 min.", "r²SCAN relaxation, 2 runs (spin-polarised, 5 steps): 30 s (9 atoms, 250 k-points) and 58 s (18 atoms, 120 k-points) on 16 vCPUs (AMD EPYC).", "r²SCAN single point (9 atoms, 250 k-points, spin-polarised, light settings): 82 s on 4 vCPUs (AMD EPYC).", "r²SCAN single point with band energies (9 atoms, 624 k-points, bands at 128 k-points, spin-polarised): 34 s on 16 vCPUs (AMD EPYC).", "r²SCAN single point with density of states (9 atoms, 128 k-points, 1,024-point k-mesh for the density of states, spin-polarised): 18 s on 16 vCPUs (AMD EPYC).", "r²SCAN+SOC single point with density of states (9 atoms, 128 k-points, 1,024-point k-mesh for the density of states): 55 s on 16 vCPUs (AMD EPYC).", "Together these used 3.5 vCPU-hours."]}}